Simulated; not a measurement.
{"formula": "Sr8Cu3In4N5", "space_group": "Immm", "property": "electric field gradients and quadrupole couplings", "method": {"name": "r²SCAN", "program": "dft", "known_error": "In our tests on 74 crystals, 83 quadrupole couplings of various elements lay typically 10% from the measured ones, and within 25% four times in five, though small ones can be far off."}, "notes": ["The gradients are for atoms at rest. Vzz is the tensor's principal value of largest size. A coupling is the size of eQVzz/h, for the isotope's tabulated quadrupole moment Q (Stone, IAEA, INDC(NDS)-0833, 2021). A site's number counts its element's sites in the structure's order.", "Spin–orbit coupling is left out, which can move the gradients at and beside In. In our tests it moved some heavy elements' by next to nothing, and Bi's in Bi₂Se₃ by over half."], "values": {"sites": {"Sr1": {"Vzz_1e21_V_per_m2": 8.51, "asymmetry": 0.61, "isotope": "87Sr", "quadrupole_coupling_size_MHz": 62.7, "highest_NQR_line_MHz": 10.1}, "Sr2": {"Vzz_1e21_V_per_m2": 2.48, "asymmetry": 0.46, "isotope": "87Sr", "quadrupole_coupling_size_MHz": 18.3, "highest_NQR_line_MHz": 2.99}, "Cu1": {"Vzz_1e21_V_per_m2": -8.4, "asymmetry": 0.16, "Vzz_axis": "along a (towards a neighbouring N)", "isotope": "63Cu", "quadrupole_coupling_size_MHz": 44.7, "highest_NQR_line_MHz": 22.4}, "Cu2": {"Vzz_1e21_V_per_m2": -13.0, "asymmetry": 0.04, "Vzz_axis": "along b (towards a neighbouring N)", "isotope": "63Cu", "quadrupole_coupling_size_MHz": 69.3, "highest_NQR_line_MHz": 34.7}, "In1": {"Vzz_1e21_V_per_m2": -6.93, "asymmetry": 0.6, "isotope": "115In", "quadrupole_coupling_size_MHz": 129, "highest_NQR_line_MHz": 20.9}, "In2": {"Vzz_1e21_V_per_m2": 6.75, "asymmetry": 0.24, "isotope": "115In", "quadrupole_coupling_size_MHz": 126, "highest_NQR_line_MHz": 20.9}, "N1": {"Vzz_1e21_V_per_m2": 4.47, "asymmetry": 0.39, "isotope": "14N", "quadrupole_coupling_size_MHz": 2.21, "highest_NQR_line_MHz": 1.87}, "N2": {"Vzz_1e21_V_per_m2": 1.64, "asymmetry": 0.72, "isotope": "14N", "quadrupole_coupling_size_MHz": 0.809, "highest_NQR_line_MHz": 0.752}}}, "structure": {"cell": {"a": 3.819, "b": 12.393, "c": 18.948}, "sites": [["Sr", "8l", 0, 0.3482, 0.4019], ["Sr", "8l", 0, 0.352, 0.2109], ["Cu", "2a", 0, 0, 0], ["Cu", "4i", 0, 0, 0.1924], ["In", "4g", 0, 0.35, 0], ["In", "4i", 0, 0, 0.4177], ["N", "2b", 0, 0.5, 0.5], ["N", "8l", 0, 0.1506, 0.1944]], "relaxed_in": "r²SCAN", "starting_structure": "a measured one from the Crystallography Open Database"}, "ground_state": {"method": "r²SCAN", "program": "dft", "energy_above_hull_meV_per_atom": 0, "magnetic_order": "none"}, "notes_on_the_results": {"notes": ["By Löwdin's projections, Cu1's d orbitals hold 9.61 electrons, and dxy + dx²−y² − (dxz + dyz)/2 − dz² is +0.26, with z along the axis of Vzz; Cu2's d orbitals hold 9.57 electrons, and dxy + dx²−y² − (dxz + dyz)/2 − dz² is +0.28, with z along the axis of Vzz. These counts move charge from anions to cations, so they compare only between sites with like neighbours, and to about 0.03 electron. A positive imbalance makes Vzz more positive, but uneven p orbitals, which aren't counted, often outweigh it.", "At Sr1, Sr2, In1, In2, N1 and N2, a coarser mesh of k-points may change the gradient by up to a quarter, or by 0.04 × 10²¹ V/m² where it is small."]}, "run_times": {"this_property": ["r²SCAN single point with electric field gradients, 2 runs (20 atoms): 15 s (216 k-points) and 27 s (432 k-points) on 16 vCPUs (AMD EPYC).", "r²SCAN single point (20 atoms, 216 k-points): 26 s on 16 vCPUs (AMD EPYC).", "Together these used 18 vCPU-minutes."]}}